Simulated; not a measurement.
{"formula": "Rb4Ge(P2S6)2", "space_group": "C2/c", "property": "the gap in a hybrid made for molecules, with unscreened exchange at long range", "method": {"name": "a long-range corrected hybrid, starting from the crystal as relaxed in r²SCAN+rVV10", "program": "dft", "settings": {"hybrid": "LC-wPBE"}, "run_in": "LC-ωPBE", "as_run": ["The DFT code calculated the crystal as relaxed in r²SCAN+rVV10, with no atom moved, in LC-ωPBE, which has no exact exchange at short range and 100% at long range, on PBE."], "in_general": "CAM-B3LYP (Yanai et al., 2004) and LC-ωPBE (Vydrov and Scuseria, 2006) lack a crystal's screening. Spin–orbit coupling and zero-point motion are left out. Allowing for those, in our tests CAM-B3LYP's gaps were 1 to 3 eV too wide in semiconductors and main-group oxides, and LC-ωPBE's 4 to 5, reaching 5 and 7 with partly filled d shells. CAM-B3LYP was within about 1 eV in alkali halides and alkaline-earth fluorides. The DFT code gives the levels and the moments. Our own scripts find the band edges, taking levels between the k-mesh's points from a like hybrid of shorter range."}, "notes": ["The DFT code calculated the crystal as relaxed in r²SCAN+rVV10, with no atom moved, in LC-ωPBE, which has no exact exchange at short range and 100% at long range, on PBE."], "values": {"band_gap_by_LC-ωPBE_in_eV": 8.16}, "structure": {"cell": {"a": 12.175, "b": 7.989, "c": 23.532, "beta": 100.16}, "sites": [["Rb", "8f", 0.0913, 0.0756, 0.1874], ["Rb", "8f", 0.1873, 0.4783, 0.5479], ["Ge", "4e", 0, 0.5268, 0.25], ["P", "8f", 0.0913, 0.2959, 0.8726], ["P", "8f", 0.1483, 0.4357, 0.3843], ["S", "8f", 0.0442, 0.2997, 0.4204], ["S", "8f", 0.0693, 0.3414, 0.6809], ["S", "8f", 0.0705, 0.2141, 0.9484], ["S", "8f", 0.1425, 0.3686, 0.2936], ["S", "8f", 0.1843, 0.1656, 0.8267], ["S", "8f", 0.1938, 0.0624, 0.5779]], "relaxed_in": "r²SCAN+rVV10", "starting_structure": "a measured one from the Crystallography Open Database"}, "notes_on_the_results": {"notes": ["Band gap (LC-ωPBE): 8.16 eV, indirect, from the zone-boundary point k = (0.5, 0.5, −0.5) to a point near k = (0, 0.08, 0). The least direct gap is 8.30 eV, at the zone-boundary point k = (0.5, 0.5, −0.5). r²SCAN+rVV10's own gap is 2.44 eV, from a point near k = (0.48, 0, −0.48) to a point near k = (0, 0.08, 0), and its least direct gap is 2.46 eV. Here k is in the reciprocal axes of the conventional cell."]}, "run_times": {"this_calculation": ["LC-ωPBE single point (42 atoms, 9 k-points): 3.3 min on 32 vCPUs (Intel Xeon).", "The DFT code, double-range-separated hybrid single point with band energies (42 atoms, 9 k-points, bands at 7 k-points): 5.4 min on 32 vCPUs (AMD EPYC).", "Together these used 4.6 vCPU-hours."]}}